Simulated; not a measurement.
{"material": "amorphous Al₆₅Zr₂₄Si₁₁ oxide", "nominal_atomic_percent": {"Al": 24.3, "O": 62.62, "Si": 4.11, "Zr": 8.97}, "how_its_cells_were_made": "The learned potential PET-MAD-S 1.6 cooled 6 melts of about 99 atoms (starting temperature 3400 to 3900 K) at 74 to 87 K/ps, with its pressure corrected to DFT's, to 45% of their starting temperature, and then to 300 K in a few ps. VASP, in r²SCAN+rVV10 without spin, then relaxed each glass's atoms and volume at 0 K. Springs kept the hot anions from pairing. So fast a quench leaves more disorder than a real glass has, and the composition may really crystallise or unmix.", "cell": "Number 5 of 6. One cell's values scatter about the glass's.", "atoms_in_the_cell": {"Al": 24, "O": 62, "Si": 4, "Zr": 9}, "structure": {"method": "A learned potential's quench, last relaxed in r²SCAN+rVV10 by our DFT code.", "cubic_cell_side_angstrom": 10.485, "positions_angstrom": {"Al": [[3.36, 2.16, 6.58], [1.96, 8.02, 8.2], [2.5, 3.06, 1.54], [9.63, 3.22, 8.45], [7.41, 7.47, 5.65], [4.0, 6.11, 1.9], [0.81, 0.42, 7.51], [6.07, 6.8, 0.16], [1.4, 5.65, 0.61], [3.97, 0.05, 8.23], [0.43, 3.69, 6.13], [3.88, 9.51, 0.18], [7.67, 6.22, 8.5], [3.5, 0.68, 3.04], [5.36, 3.1, 8.17], [3.87, 5.55, 9.15], [2.08, 3.2, 9.18], [7.86, 2.86, 5.86], [10.3, 1.62, 0.24], [7.04, 5.16, 3.22], [7.47, 3.82, 0.16], [9.86, 7.2, 3.71], [5.28, 1.67, 0.45], [9.37, 9.7, 2.08]], "O": [[7.66, 3.97, 1.91], [4.62, 0.43, 9.86], [6.77, 9.09, 5.07], [0.06, 0.55, 5.9], [10.22, 2.03, 2.02], [7.35, 1.21, 5.35], [5.43, 7.05, 6.24], [2.83, 5.45, 5.0], [0.85, 3.48, 8.03], [5.32, 4.69, 3.95], [3.98, 7.46, 3.14], [6.83, 6.69, 4.22], [6.16, 7.41, 8.82], [5.16, 4.91, 8.19], [2.53, 0.69, 7.35], [1.08, 6.76, 9.15], [10.13, 5.75, 0.42], [4.41, 3.59, 6.1], [0.6, 9.26, 8.15], [1.99, 10.27, 3.8], [9.01, 2.94, 10.14], [7.42, 9.65, 9.88], [7.66, 9.06, 2.03], [2.3, 6.89, 1.42], [7.51, 4.14, 4.76], [9.5, 0.11, 3.56], [2.5, 4.72, 9.96], [1.9, 2.74, 5.65], [6.81, 3.38, 7.17], [5.0, 1.3, 7.25], [4.01, 1.89, 1.6], [4.84, 9.29, 7.23], [1.12, 4.31, 1.78], [1.94, 7.65, 6.47], [5.47, 8.72, 0.83], [8.96, 7.45, 9.09], [3.56, 2.83, 8.4], [3.56, 4.43, 2.17], [7.65, 6.18, 6.78], [6.05, 2.92, 9.94], [9.02, 5.8, 3.16], [7.2, 5.51, 10.08], [9.8, 10.38, 0.52], [9.26, 5.07, 8.54], [4.44, 6.25, 0.16], [1.57, 2.27, 0.1], [1.08, 7.06, 4.15], [4.07, 1.5, 4.74], [10.42, 8.34, 2.42], [10.22, 1.18, 8.79], [3.01, 9.82, 1.62], [9.05, 8.05, 5.05], [3.01, 9.19, 9.19], [0.46, 5.42, 6.09], [2.27, 2.26, 3.11], [4.92, 10.02, 3.58], [6.1, 6.41, 1.94], [9.36, 2.94, 6.72], [3.62, 7.02, 8.2], [6.52, 0.79, 1.3], [10.27, 3.28, 4.33], [8.34, 9.84, 7.33]], "Si": [[6.79, 9.79, 0.83], [5.0, 7.7, 7.64], [1.63, 6.38, 5.56], [10.05, 6.24, 9.37]], "Zr": [[2.06, 8.42, 2.82], [3.53, 3.78, 4.22], [8.77, 10.09, 5.43], [0.63, 1.4, 4.0], [9.23, 9.58, 9.04], [5.86, 8.19, 3.21], [5.91, 4.98, 5.97], [9.75, 3.99, 2.5], [5.53, 0.25, 5.5]]}}, "density": {"method": "The volume that VASP's r²SCAN+rVV10 gave after the learned potential's quench.", "known_error": "It was 4% from the measured density (root mean square) in 45 oxide glasses and dense films.", "g_per_cm3": 3.71}, "thermal_conductivity": {"method": "Calculated by the harmonic theory of Allen and Feldman, in r²SCAN+rVV10 without spin, by our plane-wave PAW DFT code. That relaxed the cell's atoms again at its volume, to 0.003 eV/Å, and found its force constants by perturbation theory, at 500 eV and Γ. They were interpolated to 4×4×4 wavevectors, with the long-ranged forces of the Born charges. A mode's diffusivity sums its couplings to the others by the heat flux, and we gave that sum's delta function a Gaussian's standard deviation of 1.4 meV, which is four spacings of the lower half of the modes. The modes have Bose–Einstein statistics, and the structure is frozen at every temperature. Anharmonicity, the long free paths of sound waves, any electrons' heat and a film's interfaces are left out.", "known_error": "It usually reads low, and it failed its check on films. For about 55 bulk oxide glasses at room temperature, it gave a median 0.8 of the measured value, and 0.65 to 1.1 for eight in ten. About a quarter of those were measured as diffusivities, which we multiplied by our own heat capacities. For 19 oxide and nitride films the median was 0.8 too, but that range was 0.5 to 1.6, and it predicted the changes between one laboratory's films no better than assuming none. In–Zn and In–Ga–Zn oxides read 0.45 to 0.75, and no oxide of Hf or Zr could be checked. Other temperatures are nearly unchecked, and the cold values can be much lower still, as Si₃N₄'s was at 100 K.", "at_300_k_w_per_m_k": 1.15, "along_x_y_and_z_at_300_k_w_per_m_k": [1.17, 1.13, 1.15], "by_temperature_w_per_m_k": {"100 K": 0.476, "150 K": 0.725, "200 K": 0.913, "250 K": 1.05, "300 K": 1.15, "400 K": 1.28, "500 K": 1.35, "600 K": 1.39}}, "dielectric_response": {"method": "Perturbation theory in r²SCAN+rVV10 by our DFT code, on a shifted 2×2×2 mesh, with the ions' part from the harmonic modes at Γ. One soft mode can dominate that part in a cell.", "known_error": "These weren't themselves checked against measurements. In 356 oxide cells both constants were a median 2% above those of a method in VASP, whose static constant erred by about 25% against measured oxides. That one was 1.6 to 1.8 times too high for five of nine films with much La or Zr, and only 0.4 to 0.6 of the four highest measured constants, those of Nb₂O₅, SrTa₂O₆, LaLuO₃ and a bismuth borate.", "electronic_dielectric_constant": 3.21, "static_dielectric_constant": 11.8, "mean_born_charges_e": {"Al": 2.89, "O": -2.01, "Si": 3.24, "Zr": 4.71}}, "run_times": ["r²SCAN+rVV10 relaxation, perturbation theory with a field and Allen–Feldman sums in our DFT code (99 atoms): 374 s on 16 vCPUs (AMD EPYC)."]}